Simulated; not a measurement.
{"formula": "BaLa2Ti3O10", "space_group": "Cmcm", "property": "Seebeck coefficient against doping and temperature", "of": {"carriers": "holes"}, "method": {"name": "Boltzmann equation at a constant relaxation time, on HSE06's bands with spin–orbit coupling, as our own script fitted them to its levels and r²SCAN's", "program": "The DFT code and BoltzTraP2 26.3.1", "known_error": "In our only tests with gaps over 1 eV in r²SCAN, on three oxides and TiCoSb, whose gaps reach 2.2 eV, it fell short of all 14 measured coefficients, typically by a third. Our checks add no k-points between the lines that a note describes, so a value can occasionally be off by several times what they show, above all where many bands cross near an edge, as in a supercell."}, "notes": ["Each mass is that of one parabolic band with as many holes and the same conductivity or Seebeck coefficient.", "While one sign of carrier conducts, the coefficient depends on how the relaxation time changes with energy, and not on its length. The second set of values has scattering in proportion to the density of states, which in doped crystals missed measurements by more, nearly always falling short, and sometimes had the wrong sign.", "Doping only moves the Fermi level in the static crystal's bands, which is crude at 10²¹ per cm³. Phonon drag and polarons are left out, and whether the crystal can be so doped or so heated isn't calculated.", "The remaining notes are on the crystal's structure and ground state.", "The gap in r²SCAN is typically 20 to 30% too narrow, by our tests."], "caution": "Some of these results are doubtful; see the notes after them.", "structure": {"cell": {"a": 3.914, "b": 28.37, "c": 7.679}, "sites": [["Ba", "4c", 0, 0.2589, 0.25], ["La", "4c", 0, 0.4266, 0.25], ["La", "4c", 0, 0.579, 0.25], ["Ti", "4a", 0, 0, 0], ["Ti", "8f", 0, 0.1473, 0.5039], ["O", "4b", 0, 0.5, 0], ["O", "4c", 0, 0.1456, 0.25], ["O", "4c", 0, 0.875, 0.25], ["O", "4c", 0, 0.9865, 0.25], ["O", "8f", 0, 0.0669, 0.0424], ["O", "8f", 0, 0.2081, 0.5433], ["O", "8f", 0, 0.367, 0.0064]], "relaxed_in": "r²SCAN", "starting_structure": "a calculated one from the Materials Project"}, "values": {"net_doping_per_cm3": [1e+18, 1e+19, 1e+20, 1e+21], "seebeck_coefficient_microvolt_per_K": {"300 K": [689, 491, 296, 128], "600 K": [783, 585, 387, 198], "900 K": [830, 631, 433, 238]}, "seebeck_coefficient_with_scattering_by_density_of_states_microvolt_per_K": {"300 K": [630, 432, 235, 69], "600 K": [728, 530, 333, 148], "900 K": [783, 585, 387, 195]}, "seebeck_coefficient_by_axis_microvolt_per_K": {"a": {"300 K": [680, 482, 287, 115], "600 K": [765, 567, 369, 178], "900 K": [811, 613, 414, 220]}, "b": {"300 K": [null, null, null, null], "600 K": [856, 657, 458, 258], "900 K": [null, null, null, null]}, "c": {"300 K": [711, 513, 320, 157], "600 K": [818, 620, 423, 232], "900 K": [858, 659, 461, 264]}}, "conductivity_over_relaxation_time_1e18_per_ohm_m_s": {"300 K": [0.011, 0.11, 1.1, 8.4], "600 K": [0.0074, 0.074, 0.73, 6.6], "900 K": [0.0058, 0.058, 0.57, 5.4]}, "conductivity_over_relaxation_time_by_axis_1e18_per_ohm_m_s": {"a": {"300 K": [0.026, 0.25, 2.4, 18], "600 K": [0.015, 0.15, 1.5, 13], "900 K": [0.011, 0.11, 1.1, 9.6]}, "b": {"300 K": [null, null, null, null], "600 K": [0.00031, 0.0031, 0.032, 0.33], "900 K": [null, null, null, null]}, "c": {"300 K": [0.0083, 0.083, 0.81, 7.1], "600 K": [0.007, 0.07, 0.7, 6.7], "900 K": [0.0063, 0.063, 0.63, 6.2]}}, "fermi_level_below_the_valence_band_top_eV": {"300 K": [-0.15, -0.09, -0.03, 0.05], "600 K": [-0.37, -0.25, -0.13, 0.01], "900 K": [-0.6, -0.42, -0.24, -0.05]}, "conductivity_mass_in_electron_masses": {"300 K": [2.5, 2.5, 2.6, 3.3], "600 K": [3.8, 3.8, 3.8, 4.3], "900 K": [4.9, 4.9, 4.9, 5.3]}, "seebeck_mass_in_electron_masses": {"300 K": [4.5, 4.5, 4.6, 4.9], "600 K": [4.7, 4.7, 4.7, 4.7], "900 K": [4.5, 4.5, 4.5, 4.4]}, "highest_power_factor_over_relaxation_time_1e10_W_per_m_K2_s": {"300 K": 14, "600 K": 26, "900 K": 30}, "doping_at_that_power_factor_per_cm3": {"300 K": 6e+20, "600 K": 1e+21, "900 K": 1e+21}, "seebeck_coefficient_at_that_power_factor_microvolt_per_K": {"300 K": 159, "600 K": 198, "900 K": 238}, "gap_of_these_bands_eV": 3.61}, "ground_state": {"method": "r²SCAN", "program": "dft", "energy_above_hull_meV_per_atom": 0, "magnetic_order": "none"}, "notes_on_the_results": {"notes": ["The bands are r²SCAN's, corrected by a fit to HSE06's own levels at 36 k-points. Near the edges the fit misses a point that is left out of it by about 6 meV, on average.", "The bands have a gap of 3.61 eV, against a gap of 2.53 eV in r²SCAN with spin–orbit coupling. HSE06 places f bands only roughly, so these results would be unreliable if the narrow f bands of La lay near a band edge, which this calculation doesn't tell.", "The sums count the calculated bands' states within 1.2 eV of the band edges, with BoltzTraP2's limit on the Fermi function's argument (fd._FD_XMAX) set to 60. For the second set, our script finds the mean squared velocity at each energy in bins of 0.005 meV, on up to eight randomly shifted k-meshes.", "BoltzTraP2 interpolated the bands from 413 k-points that symmetry leaves distinct, and misses further points near the edges by about 2 meV. The crystal's lattice planes lie up to 14.2 Å apart, so each k-point near a band edge was put on a line of 16 across the zone, at right angles to those planes. As a check, the sums were repeated with lines of half as many, and with a Fourier series that is smoother from one line to the next, each time with other random shifts. That changes the given tables of Seebeck coefficients and conductivities by 5% or less, with a coefficient's size taken as at least 86 μV/K and at most 500. Any that it changes by over 5%, or doesn't give, is null, as is an axis's coefficient wherever its conductivity is. So is any mass or power factor that rests on one, or itself changes by over 10%, or whose best doping isn't settled. The values along an axis are null wherever it conducts under 2% as well as the best, since the fit's errors of a few meV can exceed the bands' own dispersion along it.", "The values without an axis are for grains of all orientations side by side. It can conduct under 5% as well along b as it does at best, so the coefficient there is of little use.", "The highest power factor is sought among the dopings of 10¹⁷ to 10²¹ per cm³ that give the coefficient the carriers' own sign, and leave the Fermi level within 0.5 eV of the gap. At 600 and 900 K it is still rising at one of those limits."]}, "run_times": {"this_property": ["r²SCAN+SOC single point with band energies, 6 runs (32 atoms, 36 k-points): from 26 s (bands at 6 k-points) to 67 s (bands at 41 k-points) on 16 vCPUs (AMD EPYC), summing to 4.8 min.", "Gaussian-process model of a hybrid's correction to the bands, 3 runs: 1 to 2 s each on 4 vCPUs, summing to 4 s.", "HSE06+SOC single point with band energies, 5 runs (32 atoms, 15 k-points, bands at 6 k-points, light settings): 1.9 to 2.2 min each on 32 vCPUs (AMD EPYC), summing to 10 min.", "r²SCAN+SOC single point with band energies, 6 runs (32 atoms, 36 k-points): from 95 s (bands at 51 k-points) to 7.6 min (bands at 50 k-points) on 16 vCPUs (Intel Xeon), summing to 22 min.", "BoltzTraP2, band interpolation and Boltzmann transport, 3 runs (32 atoms, 26 bands): from 25 s to 36 s (both of those: 413 irreducible k-points) on 4 vCPUs (Intel Xeon), summing to 87 s.", "Together these used 13 vCPU-hours."]}}